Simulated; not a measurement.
{"formula": "Y5Pd2Sn", "space_group": "I4/mcm", "property": "Bader charges", "method": {"name": "r²SCAN, with Bader's analysis of an all-electron density by linearised augmented plane waves (LAPW), on the structure that was relaxed by PAW", "program": "The DFT code, after a first analysis in the DFT code", "known_error": "LAPW is used since a first analysis by PAW showed a very flat density between the atoms. There a small change of the density can create, remove or multiply the electrons outside the atoms, and the DFT code warns that even a small error or strain can change an atom's charge by over 1 e. We give no figure for LAPW's own error, and these values are for one functional, one volume and one k-mesh, and for its default basis. A larger basis can still change or remove a faint maximum."}, "notes": ["Sites are numbered by element in the order of the structure's list, and are given only where an element's atoms differ by 0.05 e or more.", "A Bader charge is not an oxidation state: in a salt it's usually smaller, and in an alloy it also counts how the atoms share the space.", "Our own script averages the atoms' charges, and gives any maximum of the density on a bond between two like atoms of a non-metal or metalloid to those atoms.", "Electrons between the atoms, as in an electride, count as an atom's unless the density has a maximum there.", "The values leave out spin–orbit coupling."], "structure": {"cell": {"a": 7.829, "c": 13.519}, "sites": [["Y", "4c", 0, 0, 0], ["Y", "16l", 0.1574, 0.6574, 0.1419], ["Pd", "8h", 0.3656, 0.8656, 0], ["Sn", "4a", 0, 0, 0.25]], "relaxed_in": "r²SCAN", "starting_structure": "a calculated one from the Alexandria database"}, "values": {"mean_charges_e": {"Y": 1.41, "Pd": -2.19, "Sn": -2.47}, "charges_of_unlike_sites_e": {"Y1": 1.47, "Y2": 1.4}, "mean_basin_volumes_Å3": {"Y": 19.0, "Pd": 32.4, "Sn": 45.0}, "electrons_outside_the_atoms_per_formula_unit": 0.22}, "ground_state": {"method": "r²SCAN", "program": "dft", "energy_above_hull_meV_per_atom": 17, "magnetic_order": "none"}, "notes_on_the_results": {"notes": ["The density has maxima away from the nuclei, whose 0.22 electrons per formula unit belong to no atom.", "Those maxima are faint: on the way to a nearby nucleus the density falls by at most 0.73%. The charges of a formula unit's atoms add up to the electrons outside the atoms, and so depend on them too.", "No other run in this record confirms LAPW's figures."]}, "run_times": {"this_property": ["r²SCAN single point with Bader charges (16 atoms, 245 k-points): 14 s on 16 vCPUs (AMD EPYC).", "r²SCAN all-electron LAPW single point with Bader charges (16 atoms, 245 k-points): 4.3 min on 4 vCPUs (Intel Xeon).", "Together these used 21 vCPU-minutes."]}}